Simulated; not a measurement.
{"formula": "BaInSn", "space_group": "P6_3/mmc", "property": "electric field gradients and quadrupole couplings", "method": {"name": "r²SCAN", "program": "dft", "known_error": "In our tests on 74 crystals, 83 quadrupole couplings of various elements lay typically 10% from the measured ones, and within 25% four times in five, though small ones can be far off."}, "notes": ["The gradients are for atoms at rest. Vzz is the tensor's principal value of largest size. A coupling is the size of eQVzz/h, for the isotope's tabulated quadrupole moment Q (Stone, IAEA, INDC(NDS)-0833, 2021). A site's number counts its element's sites in the structure's order.", "Spin–orbit coupling is left out, which can move the gradients at and beside In and Sn. In our tests it moved some heavy elements' by next to nothing, and Bi's in Bi₂Se₃ by over half."], "caution": "Some of these results are doubtful; see the notes after them.", "values": {"sites": {"Ba1": {"Vzz_1e21_V_per_m2": 2.31, "asymmetry": 0.0, "isotope": "137Ba", "quadrupole_coupling_size_MHz": 13.2, "highest_NQR_line_MHz": 6.59}, "Ba2": {"Vzz_1e21_V_per_m2": 4.19, "asymmetry": 0.0, "isotope": "137Ba", "quadrupole_coupling_size_MHz": 23.9, "highest_NQR_line_MHz": 12.0}, "In": {"Vzz_1e21_V_per_m2": 5.88, "asymmetry": 0.0, "Vzz_axis": "along c", "isotope": "115In", "quadrupole_coupling_size_MHz": 110, "highest_NQR_line_MHz": 18.3}, "Sn": {"Vzz_1e21_V_per_m2": -9.15, "asymmetry": 0.0}}}, "structure": {"cell": {"a": 4.917, "c": 20.05}, "sites": [["Ba", "2a", 0, 0, 0], ["Ba", "2b", 0, 0, 0.25], ["In", "4f", "1/3", "2/3", 0.1535], ["Sn", "4f", "1/3", "2/3", 0.6124]], "relaxed_in": "r²SCAN", "starting_structure": "a calculated one from the Open Quantum Materials Database"}, "ground_state": {"method": "r²SCAN", "program": "dft", "energy_above_hull_meV_per_atom": 0, "magnetic_order": "none"}, "notes_on_the_results": {"notes": ["By Löwdin's projections, In's p orbital along the axis of Vzz holds 0.65 electrons, and the two across it 0.68 each on average. These counts move charge from anions to cations, so they compare only between sites with like neighbours, and to about 0.03 electron. In our tests an imbalance of under 0.2 electron followed the gradient poorly.", "At Ba1, Ba2 and Sn, a coarser mesh of k-points may change the gradient by up to a quarter, or by 0.04 × 10²¹ V/m² where it is small."]}, "run_times": {"this_property": ["r²SCAN single point with electric field gradients (12 atoms, 676 k-points): 13 s on 16 vCPUs (AMD EPYC).", "r²SCAN single point with electric field gradients (12 atoms, 300 k-points): 18 s on 4 vCPUs (AMD EPYC).", "r²SCAN single point (12 atoms, 300 k-points): 28 s on 4 vCPUs (AMD EPYC).", "Together these used 6.5 vCPU-minutes."]}}